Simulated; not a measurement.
{"formula": "Sc11Nb3O24", "space_group": "P1", "property": "point defect", "of": {"defect": "Mg on Sc's site", "site": ["Sc", "1a", 0.02, 0.7955, 0.6767]}, "method": {"name": "r²SCAN supercell at one k-point, searched from several starting structures in PBEsol, relaxed in VASP, given its energies by single points in our DFT code, corrected for its size, and set against HSE06's band edges", "program": "VASP 6.6.1 for the supercells' structures, with our DFT code for their energies, our DFT code for the band edges and the permittivity, and pydefect 0.10.1 for the correction", "known_error": "Twenty-four acceptors' levels were 0.26 eV from measured ones on average, and mostly too deep, and localised holes were up to 0.8 eV too deep; formation energies were 0.5 eV off for Schottky and Frenkel pairs, nearly all in halides, and a like calculation of neutral oxygen vacancies was 0.8 eV off. All those tests but the oxygen vacancies' had VASP's energies for the supercells, and not our DFT code's. The cells weren't relaxed again in our DFT code, which would usually change the energies only slightly. A capture's relaxation and emission peak are more sensitive to that."}, "notes": ["Only the nearest neighbours are listed, so longer bonds may be left out. In such a compound of Nb, HSE06's gap may be too wide as well as too narrow, and the levels' depths err with it. The edges' error also passes into the formation energies of charged states, and of those with a shallow or localised carrier.", "The remaining notes are on the crystal's structure and ground state.", "In a wide-gap oxide of Ti, V, Nb, Ta, Mo or W, the gap in r²SCAN is typically 0 to 15% below the measured edge of absorption, by our tests."], "caution": "Some of these results are doubtful; see the notes after them.", "structure": {"cell": {"a": 7.866, "b": 7.887, "c": 7.921, "alpha": 71.33, "beta": 72.25, "gamma": 72.31}, "sites": [["Sc", "1a", 0, 0, 0], ["Sc", "1a", 0.02, 0.7955, 0.6767], ["Sc", "1a", 0.1776, 0.3567, 0.8835], ["Sc", "1a", 0.2123, 0.1602, 0.5556], ["Sc", "1a", 0.3159, 0.971, 0.2177], ["Sc", "1a", 0.4994, 0.4954, 0.4864], ["Sc", "1a", 0.5347, 0.2833, 0.176], ["Sc", "1a", 0.6789, 0.8613, 0.3817], ["Sc", "1a", 0.7099, 0.6495, 0.0634], ["Sc", "1a", 0.8231, 0.4649, 0.7112], ["Sc", "1a", 0.8914, 0.1789, 0.3511], ["Nb", "1a", 0.0995, 0.5815, 0.2858], ["Nb", "1a", 0.3928, 0.6759, 0.8419], ["Nb", "1a", 0.6062, 0.0791, 0.7762], ["O", "1a", 0.0194, 0.2416, 0.7842], ["O", "1a", 0.0208, 0.3498, 0.4033], ["O", "1a", 0.0982, 0.1642, 0.1095], ["O", "1a", 0.1123, 0.9897, 0.4583], ["O", "1a", 0.1904, 0.8041, 0.1544], ["O", "1a", 0.2032, 0.8935, 0.7818], ["O", "1a", 0.2502, 0.5063, 0.0333], ["O", "1a", 0.2794, 0.5882, 0.6887], ["O", "1a", 0.3298, 0.4332, 0.3643], ["O", "1a", 0.3787, 0.2137, 0.6912], ["O", "1a", 0.4371, 0.0641, 0.3713], ["O", "1a", 0.4749, 0.1511, 0.0073], ["O", "1a", 0.52, 0.7443, 0.285], ["O", "1a", 0.5157, 0.8382, 0.8952], ["O", "1a", 0.588, 0.6626, 0.6169], ["O", "1a", 0.6056, 0.4887, 0.9466], ["O", "1a", 0.6918, 0.3027, 0.6441], ["O", "1a", 0.6911, 0.4024, 0.2686], ["O", "1a", 0.742, 0.9841, 0.5552], ["O", "1a", 0.7774, 0.0793, 0.1919], ["O", "1a", 0.8303, 0.9384, 0.8685], ["O", "1a", 0.8809, 0.7072, 0.1903], ["O", "1a", 0.9333, 0.5636, 0.8676], ["O", "1a", 0.9698, 0.6586, 0.5079]], "relaxed_in": "r²SCAN", "starting_structure": "a calculated one from the Materials Project"}, "values": {"host_band_gap_eV": 4.8, "stable_charges": null, "transition_levels": [{"charges": "+2/0", "above_valence_band_eV": null, "below_conduction_band_eV": null}, {"charges": "0/-1", "above_valence_band_eV": 0.96, "below_conduction_band_eV": 3.84, "kind": "hole localised at the defect"}], "formation_energy_with_fermi_level_at_valence_band_top_eV": {"+2": null, "+1": null, "0": 1.81, "-1": 2.78}, "formation_energy_with_fermi_level_in_mid_gap_eV": 0.38, "growth_for_these_energies": {"favours_the_defect": "most", "chemical_potentials_from_elements_at_0_K_eV": {"Mg": -4.9, "Sc": -7.99}, "in_equilibrium_with": ["the phases into which the crystal would decompose, in its place", "O₂ gas at 1000 K and 1 bar", "solid Sc₂O₃ from the Materials Project", "solid ScNbO₄ from the Materials Project", "solid Mg₄Nb₂O₉ from the Materials Project"]}, "unpaired_electrons": {"+2": null, "0": 1, "-1": 0}, "capture_of_a_carrier": {"charge_before": 0, "captures": "electron", "zero_phonon_line_eV": 3.84, "relaxation_energy_eV": 1.2, "mean_phonon_energy_meV": 57, "huang_rhys_factor": 20.9, "classical_barrier_to_nonradiative_capture_eV": 1.45, "emission_peak_if_radiative_eV": 2.64, "emission_width_at_300_K_eV": 0.69}}, "ground_state": {"method": "r²SCAN", "program": "our DFT code", "energy_above_hull_meV_per_atom": 8, "magnetic_order": "none"}, "notes_on_the_results": {"notes": ["Charges from +3 to −1 were calculated, in a supercell of 114 atoms whose images lie 9.3 Å apart. There, at one mean-value k-point, away from Γ, VASP relaxed 17 defect structures with PBEsol, and then, with r²SCAN, the best at each charge that the defect held. A relaxation stops, often at its first step in the second functional, once it is predicted to gain under 4 meV more in the first or 8 meV in the second, and that gain is counted. One that runs out of steps may have up to 50 meV left. The size correction (after Kumagai and Oba) uses a static permittivity of 25 to 35 by axis. Of three sites it is on the one that is lowest at a charge of −1, by 0.06 and 0.10 eV in PBEsol. Its other charges were started only there, and on another site its levels may differ. Of the eleven sites that Sc has, only three were calculated.", "Aligned by the mean electrostatic potential, HSE06's valence-band top lies 0.67 eV below r²SCAN's, and its conduction-band bottom 0.46 eV above r²SCAN's, whose gap is 3.67 eV with the supercell's settings. Unless it is said below, a deep level stays put while those edges move, so its depth changes by that edge's shift.", "The formation energies and levels are from single points in our DFT code with r²SCAN, at the same k-point, on the structures that VASP relaxed: the perfect cell's and the defect's at charges of +3, +2, +1 and −1, and also as the trapped hole distorts it. The elements' energies are our DFT code's too, as the chemical potentials are. The structures, the spins, the orbitals that decide which states count and the relaxation that follows a capture are VASP's. So are r²SCAN's own gap and band edges above, and the energy by which the perfect crystal traps a carrier, which therefore compares only roughly with the energies here.", "At the level (0/−1) the hole is localised on a single O (one with 1 Nb and 2 Sc neighbours). Its energy is taken from the orbital that it empties, in the distorted cell with that orbital filled, since r²SCAN would spread it out, and moves with the valence-band top from r²SCAN to HSE06.", "At a charge of −1, it has 6 O at 1.99 to 2.32 Å, where Sc had 6 O at 2.02 to 2.28 Å. At a charge of +2, with one unpaired electron and 69% of the atoms' spin on two O, it has 6 O at 1.95 to 2.30 Å, where Sc had 6 O at 2.02 to 2.28 Å (of which 1 O is now 2.76 Å away), and lies 0.4 Å off the site, and one O atom has moved 1.1 Å off its site, and two O have formed a bond of 1.38 Å. At a charge of 0 the defect has the localised hole. 71% of its orbital is on one O, with 7% on another O nearby. The first O's bond to Nb, of 1.96 Å, lengthens by 0.20 Å, and its 2 bonds to Sc, of 2.10 to 2.14 Å, lengthen by 0.06 Å.", "These energies put the crystal 8 meV per atom above its competing phases of other formulas, which is within the functional's error, so it is taken as level with them, which narrows the chemical potentials' range or fixes them.", "At a charge of 0 the defect can capture an electron from the conduction-band bottom, which frees 3.84 eV. The atoms then move, by 2.5 amu^½ Å in mass-weighted distance, and give 1.20 eV to phonons, so the emission peaks at 2.64 eV. Of that relaxation, 0.31 eV is the correction for the cell's size, mostly for the ions' polarisation beyond it. The motion and its forces are only those within the cell. By the forces that set off that motion, the phonons' mean energy is 57 meV, and so the Huang–Rhys factor is 21. That makes the band 0.62 eV wide at half its height in the cold, and 0.69 eV at 300 K. The two states' parabolas cross 1.5 eV up, which is the classical barrier to capture without light. Any error in HSE06's gap passes into these energies. Stiff modes rule the phonons' mean energy, so the Huang–Rhys factor is a lower bound. The electron is taken from its band's edge, though by this method it first traps itself in this crystal, by 0.76 eV, which would lower the zero-phonon line by as much. In our tests in GaN, this method's emission peaks were 0.15 to 0.9 eV too low.", "By this method a hole also traps itself in the perfect crystal, by 0.62 eV, so no more than the rest of its depth binds it to the defect.", "O₂ is taken as no richer than at 1000 K and 1 bar, and all else is at 0 K. With the Fermi level less than 2.02 eV below the conduction-band bottom its energy is below zero, so it would form until it had pushed the Fermi level back.", "With two or more holes, this defect may have a lower structure than the search found, since two O atoms can then bond, and not every pair was tried. So the values that this is likeliest to change aren't given, and the others are for the structures that were found."]}, "run_times": {"this_property": ["Our DFT code, r²SCAN single point (38 atoms, 3×3×3 k-mesh): 71 s on 4 vCPUs (AMD EPYC).", "Our DFT code, HSE06 single point with band energies (38 atoms, 12 k-points, bands at 3 k-points): 5.1 min on 16 vCPUs (Intel Xeon).", "Our DFT code, r²SCAN single point with band energies (38 atoms, 60 k-points, bands at 4 k-points): 29 s on 16 vCPUs (AMD EPYC).", "Our DFT code, r²SCAN DFPT Γ-point phonons, permittivity and Born charges with their ground state (38 atoms, 3×3×3 k-mesh, further k-points of its own for the field's response): 4.9 min on 16 vCPUs (AMD EPYC).", "pydefect, finite-size charge corrections, 29 runs: 2 to 6 s each on 4 vCPUs, summing to 90 s.", "Our DFT code, r²SCAN single point, 6 runs (114 atoms, 1 k-point): from 47 s to 2.5 min (spin-polarised, charged cell) on 4 vCPUs (Intel Xeon), summing to 9.6 min.", "Our DFT code, r²SCAN single point with band energies (38 atoms, 60 k-points, bands at 13 k-points): 2.0 min on 4 vCPUs (Intel Xeon).", "Its runs, timed or not, include those on the perfect crystal, and any on an element, but not those behind its hull of competing phases."]}}